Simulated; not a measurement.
{"formula": "Rb2CuCl4", "space_group": "Cmce", "property": "the elastic constants, and the bulk, shear and Young's moduli", "method": {"name": "small strains, starting from the crystal as relaxed in MS2", "program": "VASP 6.6.1", "run_in": "MS2", "as_run": ["VASP strained the relaxed crystal, in MS2."], "in_general": "The cell is strained slightly along each independent direction, its atoms are relaxed, and the elastic constants are read from the stresses, in the ground state's own method and magnetic order. The moduli are Hill's means for a dense polycrystal at 0 K. They say how a perfect crystal gives at first, and nothing of when it yields or breaks. Our DFT code, VASP or ABINIT gives the forces and stresses, and our own scripts fit the constants to them. Outside our DFT code they also relax the atoms, and they correct VASP's stress for its cutoff."}, "notes": ["VASP strained the relaxed crystal, in MS2."], "structure": {"cell": {"a": 15.565, "b": 7.177, "c": 7.176}, "sites": [["Rb", "8d", 0.3618, 0, 0], ["Cu", "4a", 0, 0, 0], ["Cl", "8d", 0.151, 0, 0], ["Cl", "8f", 0, 0.2243, 0.2243]], "relaxed_in": "MS2", "starting_structure": "a measured one from the Crystallography Open Database"}, "values": {"bulk_modulus_in_GPa": 17, "shear_modulus_in_GPa": 8, "Young's_modulus_in_GPa": 22}, "notes_on_the_results": {"notes": ["Elastic constants in GPa (atoms relaxed under strains of about 1%, x along a and y in the plane of a and b): C₁₁ = 41.5, C₁₂ = 11.1, C₁₃ = 11.1, C₂₂ = 27.1, C₂₃ = 10.0, C₃₃ = 27.1, C₄₄ = 13.4, C₅₅ = 5.4, C₆₆ = 5.5.", "A polycrystal, by Hill's mean: bulk modulus 17.4 GPa, shear modulus 8.4 GPa, Young's modulus 21.8 GPa, Poisson's ratio 0.29."]}, "run_times": {"this_calculation": ["The learned potential PET-OMat, finite-difference Hessian to precondition DFT's relaxation, 7 runs (14 atoms): 9 to 10 s each on 4 vCPUs (Intel Xeon), summing to 66 s.", "VASP, MS2 relaxation in a fixed cell for the elastic constants, 6 runs (14 atoms, 48 k-points, spin-polarised, 3 steps): 12 to 44 min each on 32 vCPUs, summing to 2.3 h.", "VASP, MS2 relaxation in a fixed cell for the elastic constants (14 atoms, 48 k-points, spin-polarised, 2 steps): 14 min on 16 vCPUs (AMD EPYC).", "Together these used 77 vCPU-hours."]}}